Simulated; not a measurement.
{"property": "core-level binding energies and their shifts (XPS)", "surface": "bare AlN(10-10)", "species": "SiH3(NMe2) ((dimethylamino)silane), after a reaction on the surface. It is split into C2H8NSi (bonded to the surface's Al and N) and H (bonded to the surface's Al). Within the adsorbate 1 Si–H bond opened.", "structure_from": "r²SCAN+rVV10 in our DFT code relaxed it, after a search with a learned potential. That search was for the whole adsorbate and met this product on the way, so other products may lie lower, and the barrier to it wasn't calculated. In that functional it lies at -4.01 eV from the clean slab and the free adsorbate.", "series": ["Core levels of the products of the adsorption of the dimethylaminosilanes on bare AlN(10-10), changing the number of amino groups", "Core levels of the products of the adsorption of the monoaminosilanes on bare AlN(10-10), changing the amino group", "Core levels of the products of the adsorption of SiH3(NMe2) on the bare nonpolar faces of hexagonal semiconductors, changing the compound", "Core levels of the products of the adsorption of SiH3(NMe2) on AlN(10-10), changing how the surface is ended"], "slab": "The slab was cut from the bulk crystal, with 4 bilayers and a bare, relaxed back. The lowest 2 are held. Here its cell has 48 Al, 49 N, Si, 9 H and 2 C in all, on 0.93 nm², which makes 1.08 of the added species per nm².", "definition": "A binding energy is the energy that takes one electron out of that atom's core shell, with the other electrons relaxed and the nuclei held, as in the main line of an X-ray photoelectron spectrum (XPS). It counts from the clean face's vacuum level, with the substrate's own lines held where they are on the clean face, as spectra are aligned in practice. A measured spectrum counts from the sample's Fermi level, and so lies several eV lower, so it's the distances between the lines here, the substrate's included, that compare with one. A shift is this line less the other, so that a positive one is a higher binding energy. Its initial-state part is the change in the depth of the shell's Kohn–Sham level without a hole, and its final-state part is the rest, which is negative where the hole is better screened. Satellites, multiplets and vibrations are left out.", "method": "Plane-wave PAW DFT in VASP 6.6.1, in r²SCAN, HSE06 and PBEsol, all on that one structure, with a cutoff of 450 eV, real-space projectors, Gaussian smearing of 0.05 eV, the Γ point, and the Coulomb kernel cut off across the vacuum. The PAW files are Al_GW, N_GW, Si_GW, H and C. Each energy is the difference of two self-consistent total energies, with and without the hole (ΔSCF). The hole is spherical and has no spin, and the rest of the core is frozen. The runs have no spin. The electron leaves the slab. Our own classical correction turns the thin slab, with a hole in every cell, into a thick solid with one hole. It treats the hole as a charge in a layered dielectric (after Komsa and Pasquarello, Phys. Rev. Lett. 110, 095505, 2013), whose permittivity is the slab's own answer to a field in r²SCAN. With a hole the bands' fillings are held, with few or no empty bands, so VASP's warnings of too few bands and of their order are expected. The energy is minimised until a step gains under 3 meV, or for at most 16 steps (twice, if those still gain over 30), in PBEsol from the ground state's orbitals, and then in each other functional from the last one's. That aims at the state which grows out of the ground state, though where the hole pulls an empty level down, electrons can drift into it. Charges are Bader's, from critic2, and count the hole's own. They're only a rough guide to a shift, since a hole makes its atom's basin swell, and the border between two atoms of one element moves easily. So a species' gain of Bader electrons overstates what the hole draws from the slab, most of all where its atom is bonded to the surface. A bond here is a distance within about 0.4 Å of the sum of two covalent radii. For H that is 0.3 Å, so a line's fragment may be named without an H that bridges to the surface.", "scale": "The calculation gives only differences, so each functional is made to match one measured line of each element, which no shift depends on: Si 2p3/2 at 107.1 eV in SiH4 gas (our estimate from the 107.3 eV that Ozaki et al., 2016 give for Si 2p, which we take for the doublet's centre); N 1s at 405.52 eV in NH3 gas (as given by Jana and Herbert, 2023); C 1s at 290.84 eV in CH4 gas (as given by Wang and Chong, 2025); Al 2p3/2 at 72.7 eV from the Fermi level in aluminium (as given by Preobrajenski et al., 2021), with HSE06 made to match r²SCAN on AlCl3 gas instead. ", "known_errors": "Our lab check was on OH, water and small molecules on oxides, half of them on TiO₂. r²SCAN missed 14 measured shifts between two lines of one element in one sample by 0.30 eV on average, or 11% of their mean size (HSE06 by 0.31 eV and PBEsol by 0.29 eV), and by 1.1 at most, and had the right sign in 14 of the 14 of 0.2 eV or more. It missed 4 distances between lines of unlike elements by 0.34 eV on average, or 0.16% (HSE06 by 0.26 eV and PBEsol by 0.53 eV), and by 0.5 at most. That met our own marks. It had no case like this one, with such a species on this sort of substrate, so these values' errors may be larger. The scale of Al is set in a metallic crystal, and carries over to other materials less well. On such scales r²SCAN's binding energies of gases were off from measurements by -0.1 to +0.1 eV for Sn, -1.2 to -0.3 eV for Ti, -1.1 to -0.3 eV for Cr, +0.3 to +0.4 eV for Fe and +0.2 to +0.9 eV for Co (at most 0.3%), and no other element was tested. A distance between such a line and another element's has that error too, and shifts between like compounds should be surer. On the molecules by which we chose the PAW files, r²SCAN's shifts differed on average from those of all-electron PySCF, whose whole core relaxes, by 0.18 eV for Si (7%; 6 molecules; 0.11 eV in the final-state part alone), 0.04 eV for N (1%; 8 molecules; 0.02 eV in the final-state part alone), 0.05 eV for C (1%; 10 molecules; 0.03 eV in the final-state part alone) and 0.15 eV for Al (6%; 6 molecules; 0.09 eV in the final-state part alone). In tests on a few insulators and semiconductors, a line moved by 0.03 eV on average and 0.16 at most with the holes twice as far apart, at the same coverage (21 holes, in PBEsol); by 0.03 eV on average and 0.10 at most with a thicker slab (9 holes, in PBEsol); by 0.01 eV on average and 0.08 at most with a finer k-mesh (15 holes, in PBEsol); by 0.03 eV on average and 0.13 at most with a cutoff of 600 eV and exact projectors (9 holes, in r²SCAN). Between our thin slabs of one compound, the distance of the substrate's own lines from each other varies by up to about 0.4 eV (0.7 in SrTiO₃). No shift of a surface species from a free molecule was checked against measurements, and such a one also has the error of the face's vacuum level. The lines are for this coverage, and include the field of the species in the other cells. In three PBEsol tests outside metals, a quarter of the coverage moved a line by 0.14 to 0.37 eV, or 14 to 27% of the species' change to the vacuum level. A line also depends on its structure: bonds 0.02 Å shorter moved one molecule's Hf 4f by 0.22 eV.", "substrate": {"about": "Its own lines are of a hole on one atom near the clean slab's middle, which is only 4 Å under its outermost atoms, moved by their initial-state shifts to the mean of that element's atoms there.", "binding_energy_eV": {"Al 2p3/2": {"r²SCAN": 77.53, "HSE06": 77.4, "PBEsol": 77.48}, "N 1s": {"r²SCAN": 401.11, "HSE06": 401.12, "PBEsol": 401.35}}, "electronic_permittivity_in_the_slab's_middle_in_r²SCAN": 4.3, "change_of_the_vacuum_level_from_the_clean_face's_in_r²SCAN_eV": -0.61}, "lines": [{"line": "Si 2p3/2", "atom": "Si1", "which_is": "Si in C2H8NSi, bonded to 2 H and N, and to N of the surface", "atoms_like_it_with_itself": 1, "bond_lengths_ang": {"H": [1.48, 1.48], "N": [1.86], "surface N": [1.72]}, "height_over_the_clean_face's_outermost_heavy_atom_ang": 1.7, "binding_energy_eV": {"r²SCAN": 106.37, "HSE06": 106.4, "PBEsol": 106.3}, "shifts": [{"from": "free SiH3(NMe2)'s Si bonded to 3 H and N", "eV": {"r²SCAN": -0.33, "HSE06": -0.33, "PBEsol": -0.38}, "initial-state_part_in_r²SCAN_eV": 1.15, "final-state_part_in_r²SCAN_eV": -1.48}], "in_r²SCAN": {"bader_charge_without_and_with_the_hole_e": [2.81, 2.28], "species'_gain_of_bader_electrons_with_the_hole": 0.45, "correction_for_the_hole's_images_already_included_eV": 3.64}}, {"line": "N 1s", "atom": "N2", "which_is": "N in C2H8NSi, bonded to 2 C and Si, and to Al of the surface", "atoms_like_it_with_itself": 1, "bond_lengths_ang": {"C": [1.49, 1.49], "Si": [1.86], "surface Al": [2.01]}, "height_over_the_clean_face's_outermost_heavy_atom_ang": 1.8, "binding_energy_eV": {"r²SCAN": 404.83, "HSE06": 404.88, "PBEsol": 404.94}, "shifts": [{"from": "the substrate's own line", "eV": {"r²SCAN": 3.73, "HSE06": 3.76, "PBEsol": 3.59}, "initial-state_part_in_r²SCAN_eV": 3.01, "final-state_part_in_r²SCAN_eV": 0.72}, {"from": "free SiH3(NMe2)'s N bonded to 2 C and Si", "eV": {"r²SCAN": 0.49, "HSE06": 0.51, "PBEsol": 0.43}, "initial-state_part_in_r²SCAN_eV": 1.99, "final-state_part_in_r²SCAN_eV": -1.5}], "in_r²SCAN": {"bader_charge_without_and_with_the_hole_e": [-1.57, -1.38], "species'_gain_of_bader_electrons_with_the_hole": 0.19, "correction_for_the_hole's_images_already_included_eV": 3.68}}, {"line": "C 1s", "atom": "C3", "which_is": "C in C2H8NSi, bonded to 3 H and N", "atoms_like_it_with_itself": 2, "bond_lengths_ang": {"H": [1.09, 1.09, 1.09], "N": [1.49]}, "height_over_the_clean_face's_outermost_heavy_atom_ang": 2.5, "binding_energy_eV": {"r²SCAN": 291.26, "HSE06": 291.28, "PBEsol": 291.18}, "shifts": [{"from": "free SiH3(NMe2)'s C bonded to 3 H and N", "eV": {"r²SCAN": -0.28, "HSE06": -0.28, "PBEsol": -0.35}, "initial-state_part_in_r²SCAN_eV": 1.17, "final-state_part_in_r²SCAN_eV": -1.45}], "in_r²SCAN": {"bader_charge_without_and_with_the_hole_e": [0.26, -0.83], "species'_gain_of_bader_electrons_with_the_hole": 0.16, "correction_for_the_hole's_images_already_included_eV": 3.77}}, {"line": "Al 2p3/2", "atom": "Al4", "which_is": "surface Al bonded to 3 N, and to N of the species", "atoms_like_it_with_itself": 1, "bond_lengths_ang": {"N": [1.79, 1.88, 1.88], "species N": [2.01]}, "height_over_the_clean_face's_outermost_heavy_atom_ang": 0.0, "binding_energy_eV": {"r²SCAN": 77.77, "HSE06": 77.67, "PBEsol": 77.7}, "shifts": [{"from": "the substrate's own line", "eV": {"r²SCAN": 0.24, "HSE06": 0.27, "PBEsol": 0.22}, "initial-state_part_in_r²SCAN_eV": 0.09, "final-state_part_in_r²SCAN_eV": 0.15}], "in_r²SCAN": {"bader_charge_without_and_with_the_hole_e": [2.39, 2.68], "correction_for_the_hole's_images_already_included_eV": 3.38}}, {"line": "N 1s", "atom": "N5", "which_is": "surface N bonded to 3 Al, and to Si of the species", "atoms_like_it_with_itself": 1, "bond_lengths_ang": {"Al": [1.92, 1.92, 1.97], "species Si": [1.72]}, "height_over_the_clean_face's_outermost_heavy_atom_ang": 0.1, "binding_energy_eV": {"r²SCAN": 402.09, "HSE06": 402.1, "PBEsol": 402.26}, "shifts": [{"from": "the substrate's own line", "eV": {"r²SCAN": 0.98, "HSE06": 0.98, "PBEsol": 0.9}, "initial-state_part_in_r²SCAN_eV": 0.7, "final-state_part_in_r²SCAN_eV": 0.28}], "in_r²SCAN": {"bader_charge_without_and_with_the_hole_e": [-2.39, -1.78], "correction_for_the_hole's_images_already_included_eV": 3.43}}, {"line": "Al 2p3/2", "atom": "Al6", "which_is": "surface Al bonded to H and 3 N", "atoms_like_it_with_itself": 1, "bond_lengths_ang": {"H": [1.61], "N": [1.88, 1.88, 1.97]}, "height_over_the_clean_face's_outermost_heavy_atom_ang": 0.1, "binding_energy_eV": {"r²SCAN": 78.04, "HSE06": 77.93, "PBEsol": 77.96}, "shifts": [{"from": "the substrate's own line", "eV": {"r²SCAN": 0.5, "HSE06": 0.53, "PBEsol": 0.48}, "initial-state_part_in_r²SCAN_eV": 0.34, "final-state_part_in_r²SCAN_eV": 0.16}], "in_r²SCAN": {"bader_charge_without_and_with_the_hole_e": [2.36, 2.54], "correction_for_the_hole's_images_already_included_eV": 3.39}}], "agreement_of_the_functionals": {"shifts_whose_sign_they_agree_on": 7, "shifts_whose_sign_they_disagree_on": 0, "their_mean_span": "0.08 eV, or 8% of the shifts' mean size"}, "clean_face's_top_atoms'_binding_energies_in_r²SCAN_eV": ["N bonded to 3 Al, 0.0 Å deep: 400.17", "Al bonded to 3 N, 0.2 Å deep: 78.31", "Al bonded to 4 N, 0.8 Å deep: 77.14", "N bonded to 4 Al, 0.8 Å deep: 401.69"], "structure": {"about": "In Å, with z along the outward normal. The atoms with lines are numbered, and the rest of the species and the slab's nearest atoms follow.", "cell_ang": [[10.556, 0.0, 0.0], [-4.685, 8.773, 0.0], [0.0, 0.0, 23.0]], "atoms": ["Si1 0.00 0.00 0.00", "N2 -0.87 1.64 0.07", "C3 -2.17 1.55 0.78", "Al4 -1.26 2.37 -1.76", "N5 0.22 -0.40 -1.66", "Al6 1.14 -2.14 -1.63", "H 1.25 0.25 0.75", "H -0.91 -0.89 0.74", "C -0.04 2.67 0.76", "H -2.74 2.48 0.64", "H -2.02 1.36 1.84", "H -2.74 0.70 0.39", "H -0.48 3.66 0.62", "H 0.03 2.45 1.83", "H 0.98 2.65 0.37", "H 1.25 -2.34 -0.03", "N -2.11 3.95 -1.75", "N 2.75 -1.89 -2.57", "N 0.43 2.48 -2.59", "N -2.30 1.03 -2.58", "N 0.04 -3.33 -2.57", "Al 1.36 0.85 -2.57", "Al -1.45 -0.66 -2.57", "Al 1.44 3.88 -1.97", "Al -4.02 0.96 -1.97", "Al -1.03 5.20 -2.50", "Al -3.74 3.75 -2.50", "Al 0.12 3.04 -4.40", "Al -2.59 1.60 -4.40", "N 2.96 1.02 -1.73", "N -2.49 -1.89 -1.73", "Al 3.79 -0.53 -1.94", "Al -1.66 -3.44 -1.94", "N 1.58 0.30 -4.37", "N -1.13 -1.14 -4.37", "N 0.62 5.42 -1.74", "Al 2.47 -1.37 -4.39", "Al -0.23 -2.81 -4.39", "N -4.85 2.50 -1.74"]}, "run_times": ["the ground state of a slab in VASP, in PBEsol and then r²SCAN and then HSE06, with its answer to a field (109 atoms): 623 s on 16 vCPUs (AMD EPYC).", "a core hole of a slab in VASP, in PBEsol and then r²SCAN and then HSE06, 6 runs (109 atoms): 245 to 495 s each on 16 vCPUs (AMD EPYC, Intel Xeon)."]}